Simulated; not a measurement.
{"formula": "Ba2Nb2O7", "space_group": "Cmc2_1", "property": "surface energy and band edges", "of": {"face": "(1 0 0)", "termination": "Ba2Nb2O7, with Ba2Nb2O7 at 2.01 Å beneath it as cut"}, "method": {"name": "r²SCAN on a slab, with HSE06 for the band edges that are marked so", "program": "dft", "known_error": "In our tests on ten faces, ionisation energies were on average 0.4 eV off in HSE06 and 0.8 in r²SCAN, and up to 1.1 and 1.7 too low (MgO), and seven faces' affinities 0.3 and 0.4 eV off on average, and up to 0.9 and 1.2; the surface energy is untested."}, "notes": ["The band edges are the crystal's own, and leave out the face's states in the gap.", "The cut breaks 17.1 Ba–O (2.58 to 3.32 Å) and 4.9 Nb–O (2.03 to 2.04 Å) bonds per nm², for the two new faces together.", "The slab is bare and stoichiometric. A learned potential (PET-OMat) chose its cut and starting positions, from which r²SCAN relaxed it, with its middle held. A reconstruction may have been missed.", "The remaining notes are on the crystal's structure and ground state.", "In a wide-gap oxide of Ti, V, Nb, Ta, Mo or W, the gap in r²SCAN is typically 0 to 15% below the measured edge of absorption, by our tests."], "caution": "Some of these results are doubtful; see the notes after them.", "structure": {"cell": {"a": 4.018, "b": 27.277, "c": 6.019}, "sites": [["Ba", "4a", 0, 0.0514, 0], ["Ba", "4a", 0, 0.2008, 0.4276], ["Nb", "4a", 0, 0.3364, 0.451], ["Nb", "4a", 0, 0.4389, 0.9934], ["O", "4a", 0, 0.0531, 0.5242], ["O", "4a", 0, 0.1527, 0.9833], ["O", "4a", 0, 0.2873, 0.6632], ["O", "4a", 0, 0.2968, 0.2116], ["O", "4a", 0, 0.3906, 0.7828], ["O", "4a", 0, 0.403, 0.2788], ["O", "4a", 0, 0.4941, 0.7899]], "relaxed_in": "r²SCAN", "starting_structure": "a guess, made by putting other elements into another crystal's structure, and relaxing or resizing it with learned potentials", "slab": {"atoms": 198, "thickness_A": 18.1, "surface_cell": {"a": 6.02, "b": 27.28, "gamma": 90.0}}}, "values": {"surface_energy_J_per_m2": 0.87, "ionisation_energy_eV": 5.47, "electron_affinity_eV": 2.2, "ionisation_energy_hse06_eV": 6.19, "electron_affinity_hse06_eV": 1.93, "gap_at_face_eV": 2.3, "filled_surface_states_above_valence_top_eV": 0.56, "empty_surface_states_below_conduction_bottom_eV": 0.42, "tensile_surface_stress_averaged_over_directions_N_per_m": 0.2, "outer_atoms_move_out_from_slab_middle_A": {"Ba": {"least": -0.12, "greatest": 0.03}, "O": {"least": -0.16, "greatest": 0.43}, "Nb": -0.14}}, "ground_state": {"method": "r²SCAN", "program": "dft", "energy_above_hull_meV_per_atom": 10, "magnetic_order": "none"}, "notes_on_the_results": {"notes": ["The surface energy isn't converged with thickness: a thinner slab gives 0.79 J/m².", "The surface stress isn't converged with thickness: a thinner slab gives 0.6 N/m."]}, "run_times": {"this_property": ["The learned potential PET-OMat, first guess at the structure, which DFT may not use (22 atoms): 11 s on 4 vCPUs (AMD EPYC).", "The learned potential PET-OMat, screening and relaxations of candidate slabs, 5 runs: from 9 s (at most 128 atoms) to 6.2 min (at most 128 atoms, 12 faces) on 16 vCPUs, summing to 15 min.", "r²SCAN relaxation in a fixed cell, 6 runs (cell with vacuum): from 15 s (22 atoms, 12 k-points, 10 steps) to 3.0 min (198 atoms, 3 k-points, 10 steps) on 16 vCPUs (AMD EPYC), summing to 7.0 min.", "r²SCAN single point, 6 runs: from 12 s (22 atoms, 6 k-points, cell with vacuum) to 47 s (66 atoms, 2 k-points, cell with vacuum) on 4 vCPUs (AMD EPYC), summing to 2.6 min.", "r²SCAN single point, 6 runs (cell with vacuum): from 19 s (44 atoms, 20 k-points) to 1.7 min (198 atoms, 4 k-points) on 16 vCPUs (AMD EPYC), summing to 5.4 min.", "r²SCAN single point with band energies, 3 runs (cell with vacuum): from 39 s (44 atoms, 20 k-points, bands at 26 k-points) to 6.0 min (198 atoms, 4 k-points, bands at 10 k-points) on 16 vCPUs (AMD EPYC), summing to 9.3 min.", "r²SCAN single point with band energies, 2 runs (22 atoms, 36 k-points, bands at 1 k-point): 15 to 16 s each on 4 vCPUs (AMD EPYC).", "HSE06 single point, 4 runs: from 17 s (22 atoms, 6 k-points, cell with vacuum) to 3.3 min (132 atoms, 2 k-points, cell with vacuum) on 16 vCPUs (AMD EPYC), summing to 4.8 min.", "Together these used 11 vCPU-hours.", "These runs were for 3 cuts of its faces together."]}}